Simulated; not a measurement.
{"formula": "Lu1.3In0.7Si2O7", "space_group": "C2/m", "property": "random alloy", "of": {"alloy": "(Lu1-xInx)2Si2O7", "x": 0.35}, "method": {"name": "r²SCAN on a special quasirandom cell of 110 atoms, at 0 K and without the entropy of mixing; the gap is HSE06's without spin–orbit coupling, self-consistent on one k-point, plus what a dense mesh adds in the end members, and with degenerate band edges averaged", "program": "The DFT code, and icet 4.0 for the arrangement", "known_error": "In our tests on crystals other than halides to which it gave 4 to 6 eV, HSE06 missed 14 measured band gaps by 0.4 eV on average, nearly always too narrow, and 28 edges of absorption by as much, either way; in 15 alloys, mostly of tetrahedral semiconductors, its bowing was 0.2 eV off on average."}, "notes": ["In our tests two codes' mixing energies differed by up to 1.3 meV per atom, which here would be 0.03 eV in the interaction parameter.", "The distances are means over each shared site's 6 nearest atoms.", "Our list of phases has no other structure of this formula, so none was compared."], "values": {"band_gap_eV": 5.53, "band_gap_with_spin_orbit_eV": 5.46, "gap_type": "direct", "valence_top_at": "Γ", "conduction_bottom_at": "Γ", "bowing_at_this_x_eV": 1.75, "bowing_with_spin_orbit_eV": 1.84, "end_members_gaps_in_this_structure_eV": {"Lu2Si2O7": 6.54, "In2Si2O7": 4.72}, "mixing_energy_meV_per_atom": 3.5, "interaction_parameter_eV_per_shared_site": 0.085, "formation_energy_eV_per_atom": -3.14, "density_g_per_cm3": 5.82, "volume_Å3_per_atom": 12.34, "volume_above_vegards_law_percent": 0.0, "mean_nearest_neighbour_distances_Å": {"Lu–O": 2.22, "In–O": 2.18}}, "structure": {"cell": {"a": 6.724, "b": 8.758, "c": 4.719, "beta": 102.25}, "sites": [[{"Lu": 0.65, "In": 0.35}, "4g", 0, 0.3075, 0], ["Si", "4i", 0.22, 0, 0.4111], ["O", "2c", 0, 0, 0.5], ["O", "4i", 0.3859, 0, 0.7159], ["O", "8j", 0.2359, 0.153, 0.2193]], "relaxed_in": "r²SCAN", "starting_structure": "one between the relaxed Lu2Si2O7 and In2Si2O7, both begun in the structure of Lu2Si2O7, which is a measured one from the Crystallography Open Database"}, "ground_state": {"method": "r²SCAN", "program": "dft", "energy_above_hull_meV_per_atom": 4}, "notes_on_the_results": {"notes": ["The gap with spin–orbit coupling is HSE06's, less the 0.07 eV that the coupling takes from r²SCAN's gap in this cell.", "The bowing is of the gap at Γ, which is 6.54 eV in Lu2Si2O7 and 4.79 in In2Si2O7.", "The structure is the supercell's average, in Lu2Si2O7's symmetry, and the atoms lie up to 0.13 Å from its sites. A learned potential took the relaxation's first steps, and DFT finished it.", "The formation energy is relative to tetragonal In, hcp Lu (ferromagnetic in r²SCAN, unlike the real metal; the moments lower it by about 25 meV per atom), diamond Si and O₂ molecules."]}, "run_times": {"this_property": ["r²SCAN single point, 7 runs (11 atoms): from 6 s (75 k-points, spin-polarised) to 16 s (288 k-points) on 4 vCPUs, summing to 71 s.", "r²SCAN relaxation, 4 runs (11 atoms): from 5 s (48 k-points, 2 steps) to 12 s (60 k-points, 7 steps) on 4 vCPUs, summing to 37 s.", "r²SCAN relaxation (110 atoms, 2×2×2 k-mesh, 4 steps): 64 s on 16 vCPUs (AMD EPYC).", "r²SCAN single point with band energies, 5 runs (11 atoms): from 3 s (10 k-points, bands at 6 k-points) to 14 s (75 k-points, bands at 114 k-points) on 4 vCPUs, summing to 35 s.", "r²SCAN single point with band energies, 2 runs: 8 s (11 atoms, 80 k-points, bands at 148 k-points) and 30 s (110 atoms, 1 k-point, bands at 8 k-points) on 16 vCPUs (AMD EPYC).", "The learned potential PET-MAD, first guess at the structure, which DFT may not use (11 atoms): 18 s on 4 vCPUs (AMD EPYC).", "The learned potential PET-MAD, relaxations of the shaken end members, with the choice of their supercell (110 atoms): 67 s on 4 vCPUs (AMD EPYC).", "HSE06 single point with band energies, 4 runs (11 atoms, bands at 6 k-points): from 9 s (36 k-points) to 21 s (10 k-points) on 16 vCPUs, summing to 63 s.", "icet and the learned potential PET-MAD, search for a special quasirandom structure, and its relaxation to start DFT from (110 atoms): 76 s on 4 vCPUs (AMD EPYC).", "r²SCAN+SOC single point with band energies, 2 runs (11 atoms, 10 k-points, bands at 6 k-points): 5 to 10 s each on 4 vCPUs (AMD EPYC).", "r²SCAN+SOC single point with band energies (110 atoms, 1 k-point, bands at 1 k-point): 64 s on 16 vCPUs (AMD EPYC).", "HSE06 single point with unfolded bands (110 atoms, 1 k-point, bands at 6 k-points): 41 min on 16 vCPUs (AMD EPYC).", "Together these used 12 vCPU-hours.", "Its runs, timed or not, include those on its pure end members."]}}